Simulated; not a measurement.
{"formula": "NaCl5", "space_group": "Cm", "property": "spin–orbit splittings at the band edges", "method": {"name": "r²SCAN with spin–orbit coupling", "program": "dft", "known_error": "In our tests on 11 semiconductors with no atom heavier than tellurium, r²SCAN's split-off energies were typically 5% under the measured ones (in Carrier and Wei, arXiv:cond-mat/0403409), while its gaps are usually too narrow, and its spin splittings have had only one test against measurement (Sakano et al., arXiv:1205.3005)."}, "notes": ["The bands, and so the gap, were made self-consistent with spin–orbit coupling, with no atom moved.", "Coordinates of k are in the reciprocal axes of the conventional cell.", "The remaining notes are on the crystal's structure and ground state.", "The gap of a halide in r²SCAN+rVV10 is typically 25 to 35% too narrow, by our tests."], "caution": "The crystal's structure or ground state is in some doubt; see the notes after the results.", "values": {"r²SCAN_gap_without_the_coupling_eV": 2.02, "r²SCAN_gap_with_the_coupling_eV": 2.01, "valence_top_at": "zone-boundary point k = (1, 0, −0.5)", "conduction_bottom_at": "Γ", "valence_spin_splitting_meV": 0, "valence_spin_splitting_coefficient_α_eV_Å": "under 0.05", "conduction_spin_splitting_meV": 0, "conduction_spin_splitting_coefficient_α_eV_Å": "under 0.05"}, "structure": {"cell": {"a": 9.076, "b": 3.9, "c": 9.032, "beta": 96.15}, "sites": [["Na", "2a", 0, 0, 0], ["Cl", "2a", 0.2967, 0, 1.0114], ["Cl", "2a", 0.408, 0, 0.6129], ["Cl", "2a", 0.5225, 0, 0.2366], ["Cl", "2a", 0.5875, 0, 0.7648], ["Cl", "2a", 0.7111, 0, 0.3857]], "relaxed_in": "r²SCAN+rVV10", "starting_structure": "a calculated one from the Alexandria database"}, "ground_state": {"method": "r²SCAN+rVV10", "program": "dft", "energy_above_hull_meV_per_atom": 76, "magnetic_order": "none"}, "notes_on_the_results": {"notes": ["Without the coupling, neither edge is a threefold level that lies clear of the other bands, so no split-off energy is given.", "Spins at the valence edge: the band's two branches lie within 1 meV of each other. Near the zone-boundary point k = (1, 0, −0.5) they have no splitting that is linear in k, or one with a coefficient under 0.05 eV Å. The fit gives about 0.030, which is too small to be resolved here.", "Spins at the conduction edge: the band's two branches lie within 1 meV of each other. Near Γ they have no splitting that is linear in k, or one with a coefficient under 0.05 eV Å.", "The remaining notes are on the crystal's structure and ground state.", "The crystal's relaxation moved far from the starting structure."]}, "run_times": {"this_property": ["r²SCAN single point, 2 runs (6 atoms): 6 s (72 k-points) and 8 s (240 k-points) on 4 vCPUs (AMD EPYC).", "r²SCAN single point with band energies, 2 runs (6 atoms, 72 k-points): 5 s (bands at 15 k-points) and 10 s (bands at 113 k-points) on 4 vCPUs (AMD EPYC).", "r²SCAN+SOC single point with band energies (6 atoms, 72 k-points, with a search for the band edges over many further k-points): 9 s on 16 vCPUs (AMD EPYC).", "Together these used 4.3 vCPU-minutes."]}}